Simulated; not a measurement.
{"formula": "Ra(OH)2·H2O", "space_group": "Pmc2_1", "property": "electric field gradients and quadrupole couplings", "method": {"name": "r²SCAN+rVV10", "program": "dft", "known_error": "In our tests on 74 crystals, 83 quadrupole couplings of various elements lay typically 10% from the measured ones, and within 25% four times in five, though small ones can be far off."}, "notes": ["The gradients are for atoms at rest. Vzz is the tensor's principal value of largest size. A coupling is the size of eQVzz/h, for the isotope's tabulated quadrupole moment Q (Stone, IAEA, INDC(NDS)-0833, 2021). A site's number counts its element's sites in the structure's order.", "We haven't compared a gradient at Ra with measurement, so the known error doesn't cover it.", "Our tests had no ²H. Where water or a CH₃, NH₃ or NH₄ group turns, a measured coupling is an average, and can be far smaller.", "The values leave out spin–orbit coupling.", "The remaining notes are on the crystal's structure and ground state.", "Nearly all the compounds of Ra from which the hull is built are copies of like elements' compounds, so a missing competing phase is likelier than usual.", "The gap in r²SCAN+rVV10 is typically 20 to 30% too narrow, by our tests.", "With spin–orbit coupling a gap in r²SCAN+rVV10 is usually too narrow, so it needn't be nearer the real one than the gap without."], "caution": "Some of these results are doubtful; see the notes after them.", "structure": {"cell": {"a": 4.039, "b": 6.372, "c": 6.823}, "sites": [["Ra", "2a", 0, 0.16, 0], ["O", "2a", 0, 0.2941, 0.405], ["O", "2b", 0.5, 0.0574, 0.7177], ["O", "2b", 0.5, 0.4867, 0.0441], ["H", "2b", 0.5, 0.1834, 0.6383], ["H", "2b", 0.5, 0.4925, 0.1857], ["H", "4c", 0.1966, 0.3695, 0.4612]], "relaxed_in": "r²SCAN+rVV10", "starting_structure": "a guess, made by putting other elements into another crystal's structure, with its cell estimated from like compounds, by learned potentials and a fit to DFT's volumes"}, "values": {"sites": {"Ra": {"Vzz_1e21_V_per_m2": 24.9, "asymmetry": 0.5}, "O1": {"Vzz_1e21_V_per_m2": -10.7, "asymmetry": 0.89, "Vzz_axis": "at 90° to the line to its nearest atom, an H", "isotope": "17O", "quadrupole_coupling_size_MHz": 6.6, "highest_NQR_line_MHz": 1.78}, "O2": {"Vzz_1e21_V_per_m2": 13.0, "asymmetry": 0.04, "Vzz_axis": "towards a neighbouring H", "isotope": "17O", "quadrupole_coupling_size_MHz": 8.07, "highest_NQR_line_MHz": 2.42}, "O3": {"Vzz_1e21_V_per_m2": 13.4, "asymmetry": 0.02, "Vzz_axis": "along c (towards a neighbouring H)", "isotope": "17O", "quadrupole_coupling_size_MHz": 8.32, "highest_NQR_line_MHz": 2.5}, "H1": {"Vzz_1e21_V_per_m2": 4.32, "asymmetry": 0.0, "isotope": "2H", "quadrupole_coupling_size_MHz": 0.299, "highest_NQR_line_MHz": 0.224}, "H2": {"Vzz_1e21_V_per_m2": 4.44, "asymmetry": 0.0, "isotope": "2H", "quadrupole_coupling_size_MHz": 0.307, "highest_NQR_line_MHz": 0.23}, "H3": {"Vzz_1e21_V_per_m2": 2.51, "asymmetry": 0.13, "isotope": "2H", "quadrupole_coupling_size_MHz": 0.174, "highest_NQR_line_MHz": 0.136}}}, "ground_state": {"method": "r²SCAN+rVV10", "program": "dft", "energy_above_hull_meV_per_atom": 0, "magnetic_order": "none"}, "notes_on_the_results": {"notes": ["By Löwdin's projections, O1's p orbital along the axis of Vzz holds 1.88 electrons, and the two across it 1.58 each on average; O2's p orbital along the axis of Vzz holds 1.46 electrons, and the two across it 1.79 each on average; O3's p orbital along the axis of Vzz holds 1.47 electrons, and the two across it 1.80 each on average. These counts move charge from anions to cations, so they compare only between sites with like neighbours, and to about 0.03 electron. In our tests such counts followed large changes of a gradient, but not always those of about 10%.", "Where the asymmetry is near 1, Vzz's sign and axis say little."]}, "run_times": {"this_property": ["r²SCAN+rVV10 single point with electric field gradients (16 atoms, 224 k-points): 51 s on 4 vCPUs (Intel Xeon).", "r²SCAN+rVV10 single point (16 atoms, 224 k-points): 40 s on 4 vCPUs (AMD EPYC).", "Together these used 6.1 vCPU-minutes."]}}